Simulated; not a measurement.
{"title": "Selective deposition: binding and first reactions of MoO₂Cl₂ [dichlorodioxomolybdenum] on Si(100)-(2×1), with one H on each dimer atom", "notation": "A star marks what is bound to the surface. ·H marks a molecule or ligand that has taken up a hydrogen.", "series": [{"series": "Selective deposition: MoO₂Cl₂ [dichlorodioxomolybdenum] on each surface", "what_changes": "the surface"}, {"series": "Selective deposition: each precursor on Si(100)-(2×1), with one H on each dimer atom", "what_changes": "the precursor"}], "method": {"slab": "The slab was cut from the bulk crystal, with 7 atomic layers and an H-capped back. The lowest 2 layers and their H are held. For this record DFT relaxed all but the 32 held atoms of the slab's 80 (Si₅₆H₂₄), in a periodic cell of 10.87 by 10.87 Å at 90° (1.18 nm²) that is 30 Å high.", "dft": "Plane-wave PAW DFT, with a cutoff of 540 eV (around which the plane waves fade out), a 2×2 mesh of k-points shifted from Γ by 0.5 and 0.5 of a step, Gaussian smearing of 0.01 eV and a dipole correction. Each gas is one molecule in a box, at the same cutoff. Structures were converged on r²SCAN+rVV10's own forces, to 0.03 eV/Å unless a doubt says otherwise, by our optimiser, in which a learned potential only chooses the next point. Each energy is then a single point with a search for lower electronic states, magnetic ones included. The values in HSE06-D3(BJ), optB88-vdW and rev-vdW-DF2 are such single points on r²SCAN+rVV10's structures, and not those methods' own minima or saddles. ωB97M-V was run only where r²SCAN+rVV10 gives the slab a gap of over 1.2 eV in all the states concerned.", "search_for_poses": "Poses of the whole molecule were proposed by the learned potential PET-MAD-S 1.6.0 and another learned potential, from 208 starts and by brief heating. DFT relaxed 7 of the lowest. The bound state is the lowest that stayed whole, of those and of the reactions' own starts, and a lower one may exist.", "search_for_reactions": "The sorts of reaction were chosen by rule, from the molecule's groups and the face's sites. Each was searched with the potential PET-MAD (PET-MAD-S 1.6, learned from r²SCAN without spin), with D3(BJ) added, from many docked starts at a few sites of each kind and from the lowest poses, by climbing from half-made bonds and by driving them. A second search with a learned potential proposed further paths. DFT followed the likeliest paths of the likeliest sorts, going by their tops and by how firmly their products are held. A product is its own path's, and a lower one may lie at another site. A saddle has a negative curvature in DFT, and was followed down on both sides. No barrier was searched for between the gas, the bound state and a path's own start. A lower path, or another reaction altogether, may exist.", "warnings": "The optimiser's points go through the program's interface for dynamics, which can warn of a trajectory's energy whenever the search jumps to an unrelated structure. A real change of electronic state at a given structure shows against its single point, and is then listed as a doubt.", "states": "All of these are r²SCAN+rVV10's, unless a key names another method. An atom's number is its place in the cell, and a bonded neighbour is any atom within about 1.3 times the sum of the covalent radii, which at a saddle can be a mere contact. Energies count from the surface before the step, with any arriving gas far away. An imaginary wavenumber is from DFT's curvature along a direction that the optimiser's model gave, so its size is a lower limit. Bader's charges are left out where their basins were doubtful, and on a slab with covalent bonds between like atoms, where their signs can mislead. Löwdin's are on another scale, and are too positive by the electrons that their orbitals miss, as their mean shows. Atoms' moments are Hirshfeld's. A slab's gap and edges are those of the whole thin slab at its k-points, surface states and underside included, so they aren't the material's own. Those points omit Γ, so they can overstate even the slab's gap, and serve only to compare states. Where a molecule has no bound empty level, its LUMO is a state of its box. The dipole is the whole cell's, and is positive where its positive end is on top. Lists of vibrations hold the other atoms still, and so can give a smaller imaginary one. Positions are those of the molecule and the atoms that hold it, with the vacuum along +z."}, "known_errors": ["This method's transition states missed our check against measurements: r²SCAN+rVV10 put 18 of 19, mostly of small molecules on silicon and metals, lower against the gas than experiments do, and was off by 0.38 eV on average (76% of their mean size, or 3.7 decades in a rate at 250 °C), and rev-vdW-DF2 by 0.30 eV (59%). A second check judged r²SCAN+rVV10's mean errors by pass marks that we fixed beforehand. Its measurements are mostly of small molecules, and its desorptions mostly of weakly bound ones, near 200 K. The 55 free-energy barriers to desorption from metals were 22% off, mostly too high, which passes, but is no better than guessing one value for all (rev-vdW-DF2 was 30% off, mostly too low, and misses). Without Au and Ag r²SCAN+rVV10's error is 32%, which would miss. The 31 on bare oxides and graphite were 18% off, which passes (rev-vdW-DF2 was 29% off, and misses). The 20 prefactors of desorption were 1.5 decades off, mostly too high, which only just passes, but is no better than guessing one value for all. The 16 free-energy barriers to a first reaction on metals were 26% off, mostly too low, which misses (rev-vdW-DF2 was 26% off, mostly too low, and misses). The 14 free-energy barriers to a layer's decomposition on metals were 51% off, mostly too high, which misses, and is no better than guessing one value for all (rev-vdW-DF2 was 50% off, and misses). The worst was four times too high, in a perfect layer that left its fragments no free site, and 3 more layers gave no value. The 10 chances that a precursor reacts at a collision were 4.2 decades off, too high in 8, which misses, and is no better than guessing one value for all (rev-vdW-DF2 was 4.0 decades off, too high in 8, and misses). About half of those references are our estimates from the dose that saturates a face, whereas the calculation is for its best site. The 12 chances that H₂ or CH₄ reacts at a collision with a metal were 1.6 decades off, too high in 12, which passes (rev-vdW-DF2 was 1.0 decades off, too high in 10, and passes). The 43 full layers' densities were 27% off, which misses. On metals the outcome was right for 42 of 43 molecules that react on heating, and 18 of 27 that leave whole, which misses. Another 5 of its slowest cases hadn't ended. No rate was checked for a precursor of Mo, Ru or Hf, on a native oxide, or for any precursor on a layer.", "In r²SCAN+rVV10, 39 bound states moved by 0.02 eV on average (1% of the binding), and by 0.2 eV at most. The tops of 34 fastest reactions moved by 0.11 eV (11% of the barrier): four were lower by 0.1 to 0.5 eV, and three were higher, the worst by 0.8 and 1.2 eV. Once a slower reaction's top fell by 0.5 eV, which made it the fastest. Both searches share their potentials and their rules for sites, so they can miss the same path.", "Outside the rates, energies are electronic ones, extrapolated to no smearing, with no zero-point, thermal or entropy terms and no spin–orbit coupling. They hold for this slab and coverage, and the slab's size wasn't varied for this case.", "The face is one ideal slab, without steps, defects or impurities other than any that its description names, and it carries one such molecule in each cell.", "These are calculated steps on ideal slabs, and no forecast of whether or where a film grows, even where the methods agree. A rule that we built on such steps called 22 of 50 published cases of selective deposition rightly (44%), where always saying “no selectivity” gets 25.", "Our H-terminated Si(100) is taken to keep all its H, but a dimer's loss of H₂ costs only 2.2 eV on average in r²SCAN+rVV10. So a hot face has some bare dimers, whose reactions are left out, and can outweigh those that are given."], "doubts": ["This is the flat monohydride, whereas a wafer that was last cleaned in HF is rougher and richer in H.", "Some of these results are doubtful; see the notes after them."], "binding": {"value": {"quantity": "adsorption energy, which is negative where it binds. With its sign turned it's the barrier to desorption, if none lies in the way of adsorption", "eV": {"r²SCAN+rVV10": -0.44, "HSE06-D3(BJ)": -0.64, "optB88-vdW": -0.53, "rev-vdW-DF2": -0.38}, "agreement": "The slab's 4 methods with dispersion agree on the sign, and span 0.26 eV, or 59% of r²SCAN+rVV10's value."}, "relaxed_poses_above_the_lowest_in_r²SCAN+rVV10_eV": "0.00 (it reacted), 0.00 (it reacted), 0.20 (it reacted), 0.50 (it reacted), 0.94, 0.94, 0.99. These are the relaxations' own energies, before any search for a lower magnetic state.", "held_by": "no bond or hydrogen bond, going by distances", "shortest_distances_Å": {"its Mo to the face's H": 2.64}, "states": {"the surface alone": {"bonded_neighbours_Å": {"H73": "Si49 1.49", "H78": "Si54 1.49"}, "loewdin_charges_e": {"H73": -0.04, "H78": -0.04, "mean of all atoms": 0.04}, "gap_eV": {"r²SCAN+rVV10": 1.69, "HSE06-D3(BJ)": 2.12}, "band_edges_from_the_vacuum_eV": {"r²SCAN+rVV10": {"highest_filled": -5.24, "lowest_empty": -3.56}, "HSE06-D3(BJ)": {"highest_filled": -5.49, "lowest_empty": -3.37}}, "dipole_e_Å": 0.04}, "the free molecule": {"bonded_neighbours_Å": {"Mo81": "O83 1.68, O82 1.68, Cl85 2.25, Cl84 2.25"}, "loewdin_charges_e": {"Mo81": 1.56, "mean of all atoms": 0.04}, "homo_lumo_gap_eV": {"r²SCAN+rVV10": 4.18, "HSE06-D3(BJ)": 5.28}}, "the bound molecule": {"bonded_neighbours_Å": {"H73": "Si49 1.50", "H78": "Si54 1.49", "Mo81": "O83 1.67, O82 1.69, Cl84 2.25, Cl85 2.26"}, "loewdin_charges_e": {"H73": -0.11, "H78": -0.08, "Mo81": 1.54, "mean of all atoms": 0.04}, "gap_eV": {"r²SCAN+rVV10": 0.8, "HSE06-D3(BJ)": 1.3}, "dipole_e_Å": 0.0}}, "vibrations": {"method": "r²SCAN+rVV10, harmonic, with imaginary wavenumbers written as negative", "moving_atoms": "Cl2MoO2", "zero_point_energy_less_the_reactants_eV": 0.01, "wavenumbers_per_cm": [1021, 980, 446, 426, 344, 240, 210, 179, 117, 80, 64, 53, 33, 20, 15]}, "positions_Å": "Si49 3.26 4.89 14.91; Si54 -0.54 8.70 14.93; H73 2.93 5.21 16.34; H78 -0.22 8.38 16.35; Mo81 2.11 7.31 17.72; O82 2.54 7.93 16.21; O83 1.56 8.61 18.62; Cl84 3.93 6.53 18.78; Cl85 0.43 5.79 17.62"}, "reactions": [{"sort": "a swap of its Cl for the hydrogen of the face's Si–H", "equation": "Si–H* + MoO₂Cl₂ → Si–Cl* + MoHO₂Cl", "reacting_bonds": {"where_the_path's_search_began": "at a SiH bonded to three Si", "bonds_to_form": ["Si55–Cl84", "Mo81–H79"], "bonds_to_break": ["Si55–H79"], "bonds_free_to_break_or_stay": ["Mo81–Cl84"]}, "outcome": "One saddle was found on the path.", "clusters": "A value “on a cluster” is the slab's in HSE06-D3(BJ), plus the named method's less HSE06-D3(BJ)'s on H10Cl2MoO2Si4, which is cut from each structure around the reacting atoms, with H on its 8 cut bonds. A gas is its own cluster. Those runs are the DFT code's, all-electron and scalar-relativistic, with the functionals in x2c-TZVPPall with added diffuse functions, and with no counterpoise correction. CCSD(T) is on restricted Hartree–Fock orbitals, with a frozen core and frozen natural orbitals, in x2c-TZVPPall, and MP2 adds the step to x2c-QZVPPall with diffuse functions, without extrapolating. Whatever the cluster leaves out, such as most of a molecule's binding by dispersion, stays the hybrid's. As a test of the cut, the change from r²SCAN+rVV10 to HSE06-D3(BJ) in the barrier differs by 0.04 eV between cluster and slab, or 4% of that value.", "values": [{"quantity": "barrier, from the bound molecule to the highest saddle", "eV": {"r²SCAN+rVV10": 1.01, "HSE06-D3(BJ)": 0.95, "optB88-vdW": 0.99, "rev-vdW-DF2": 0.93}, "agreement": "The slab's 4 methods with dispersion span 0.08 eV, or 8% of r²SCAN+rVV10's value."}, {"quantity": "energy of the highest saddle, from the reactants apart", "eV": {"r²SCAN+rVV10": 0.57, "HSE06-D3(BJ)": 0.31, "optB88-vdW": 0.46, "rev-vdW-DF2": 0.55, "ωB97M-V on a cluster": 0.45}, "agreement": "The slab's 4 methods with dispersion agree on the sign, and span 0.26 eV, or 46% of r²SCAN+rVV10's value."}, {"quantity": "reaction energy with all the products on the surface, from the reactants apart", "eV": {"r²SCAN+rVV10": 0.08, "HSE06-D3(BJ)": -0.2, "optB88-vdW": -0.03, "rev-vdW-DF2": 0.1, "ωB97M-V on a cluster": -0.28}, "agreement": "The slab's 4 methods with dispersion disagree on the sign, and span 0.30 eV, about a value near zero. ωB97M-V on a cluster has the opposite sign to r²SCAN+rVV10."}, {"quantity": "reaction energy with the by-product in the gas, from the reactants apart", "eV": {"r²SCAN+rVV10": 0.55, "HSE06-D3(BJ)": 0.41, "optB88-vdW": 0.49, "rev-vdW-DF2": 0.5, "ωB97M-V on a cluster": 0.31}, "agreement": "The slab's 4 methods with dispersion agree on the sign, and span 0.14 eV, or 25% of r²SCAN+rVV10's value."}, {"quantity": "desorption energy of the by-product, which includes the surface's relaxation afterwards, with no barrier searched for", "eV": {"r²SCAN+rVV10": 0.48, "HSE06-D3(BJ)": 0.61, "optB88-vdW": 0.52, "rev-vdW-DF2": 0.4, "ωB97M-V on a cluster": 0.58}, "agreement": "The slab's 4 methods with dispersion agree on the sign, and span 0.21 eV, or 44% of r²SCAN+rVV10's value."}], "notes": ["CCSD(T) on a cluster gave no energy for the arriving gas and the leaving gas. Its T₁ diagnostic of 0.025 is too large for one reference to be trusted."], "states": [{"state": "the path's start", "is": "a minimum", "energy_eV": -0.4, "lengths_Å": {"Si55–Cl84": 4.51, "Mo81–H79": 2.95, "Si55–H79": 1.49, "Mo81–Cl84": 2.25}, "bonded_neighbours_Å": {"Si55": "H79 1.49, Si42 2.35, Si47 2.35, Si54 2.40", "H79": "Si55 1.49", "Mo81": "O83 1.68, O82 1.68, Cl85 2.25, Cl84 2.25", "Cl84": "Mo81 2.25"}, "loewdin_charges_e": {"Si55": 0.16, "H79": -0.08, "Mo81": 1.54, "Cl84": -0.26, "mean of all atoms": 0.04}, "gap_eV": {"r²SCAN+rVV10": 0.59, "HSE06-D3(BJ)": 1.07}, "dipole_e_Å": 0.15}, {"state": "the saddle", "is": "a saddle", "energy_eV": 0.57, "lengths_Å": {"Si55–Cl84": 2.41, "Mo81–H79": 1.82, "Si55–H79": 1.78, "Mo81–Cl84": 2.48}, "angles_deg": {"H79–Si55–Cl84": 70, "Mo81–Cl84–Si55": 84, "Si55–H79–Mo81": 130, "Cl84–Mo81–H79": 68}, "imaginary_wavenumber_per_cm": 69, "bonded_neighbours_Å": {"Si55": "H79 1.78, Si42 2.36, Si47 2.39, Si54 2.43, Cl84 2.41", "H79": "Si55 1.78, Mo81 1.82", "Mo81": "O83 1.68, O82 1.69, H79 1.82, Cl85 2.29, Cl84 2.48", "Cl84": "Si55 2.41, Mo81 2.48"}, "loewdin_charges_e": {"Si55": 0.3, "H79": -0.17, "Mo81": 1.48, "Cl84": -0.25, "mean of all atoms": 0.04}, "gap_eV": {"r²SCAN+rVV10": 1.25, "HSE06-D3(BJ)": 1.76}, "dipole_e_Å": -0.28}, {"state": "the path's end", "is": "a minimum", "energy_eV": 0.08, "lengths_Å": {"Si55–Cl84": 2.13, "Mo81–H79": 1.71, "Si55–H79": 4.43, "Mo81–Cl84": 3.0}, "bonded_neighbours_Å": {"Si55": "Cl84 2.13, Si47 2.35, Si42 2.35, Si54 2.40", "H79": "Mo81 1.71", "Mo81": "O83 1.68, O82 1.69, H79 1.71, Cl85 2.26", "Cl84": "Si55 2.13"}, "loewdin_charges_e": {"Si55": 0.35, "H79": -0.18, "Mo81": 1.47, "Cl84": -0.24, "mean of all atoms": 0.04}, "gap_eV": {"r²SCAN+rVV10": 1.16, "HSE06-D3(BJ)": 1.73}, "dipole_e_Å": -0.14}, {"state": "the surface after the step", "is": "a minimum", "lengths_Å": {"Si55–Cl84": 2.08}, "bonded_neighbours_Å": {"Si55": "Cl84 2.08, Si47 2.35, Si42 2.35, Si54 2.41", "Cl84": "Si55 2.08"}, "loewdin_charges_e": {"Si55": 0.37, "Cl84": -0.25, "mean of all atoms": 0.04}, "gap_eV": {"r²SCAN+rVV10": 1.67, "HSE06-D3(BJ)": 2.1}, "band_edges_from_the_vacuum_eV": {"r²SCAN+rVV10": {"highest_filled": -5.45, "lowest_empty": -3.78}, "HSE06-D3(BJ)": {"highest_filled": -5.71, "lowest_empty": -3.61}}, "dipole_e_Å": -0.1}, {"state": "the leaving gas", "is": "a molecule of MoHO₂Cl", "lengths_Å": {"Mo81–H79": 1.71}, "bonded_neighbours_Å": {"H79": "Mo81 1.71", "Mo81": "O82 1.68, O83 1.68, H79 1.71, Cl85 2.25"}, "loewdin_charges_e": {"H79": -0.2, "Mo81": 1.5, "mean of all atoms": 0.04}, "homo_lumo_gap_eV": {"r²SCAN+rVV10": 4.02, "HSE06-D3(BJ)": 5.2}}], "vibrations_at_its_top": {"method": "r²SCAN+rVV10, harmonic, with imaginary wavenumbers written as negative", "moving_atoms": "HCl2MoO2Si", "zero_point_energy_less_the_reactants_eV": -0.01, "wavenumbers_per_cm": [1490, 1105, 1008, 962, 681, 414, 360, 349, 312, 292, 265, 231, 202, 190, 126, 80, 75, 48, 45, 11, -64]}, "positions_Å": {"the saddle": "Si42 6.87 9.42 13.73; Si47 9.60 12.16 13.75; Si54 10.45 8.60 14.87; Si55 8.70 10.30 14.95; H79 7.71 11.51 15.79; Mo81 6.71 11.37 17.30; O82 5.34 11.23 16.31; O83 6.99 12.99 17.67; Cl84 8.60 9.76 17.29; Cl85 6.20 10.30 19.26", "the surface after the step": "Si42 6.86 9.43 13.72; Si47 9.59 12.16 13.72; Si54 10.37 8.65 14.94; Si55 8.67 10.36 14.91; Cl84 8.15 10.89 16.86"}}, {"sort": "addition of the face's Si–H to its oxo ligand", "equation": "Si–H* + MoO₂Cl₂ → Si–(MoO₂Cl₂·H)*", "reacting_bonds": {"where_the_path's_search_began": "at a SiH bonded to three Si, with that group's own hydrogen", "bonds_to_form": ["H79–Mo81", "O82–Si55"], "bonds_to_break": ["Si55–H79"]}, "outcome": "One saddle was found on the path.", "clusters": "A value “on a cluster” is the slab's in HSE06-D3(BJ), plus the named method's less HSE06-D3(BJ)'s on H10Cl2MoO2Si4, which is cut from each structure around the reacting atoms, with H on its 8 cut bonds. A gas is its own cluster. Those runs are the DFT code's, all-electron and scalar-relativistic, with the functionals in x2c-TZVPPall with added diffuse functions, and with no counterpoise correction. CCSD(T) is on restricted Hartree–Fock orbitals, with a frozen core and frozen natural orbitals, in x2c-TZVPPall, and MP2 adds the step to x2c-QZVPPall with diffuse functions, without extrapolating. Whatever the cluster leaves out, such as most of a molecule's binding by dispersion, stays the hybrid's. As a test of the cut, the change from r²SCAN+rVV10 to HSE06-D3(BJ) in the barrier differs by 0.02 eV between cluster and slab, or 3% of that value.", "values": [{"quantity": "barrier, from the bound molecule to the highest saddle", "eV": {"r²SCAN+rVV10": 0.69, "HSE06-D3(BJ)": 0.7, "optB88-vdW": 0.69, "rev-vdW-DF2": 0.64}, "agreement": "The slab's 4 methods with dispersion span 0.06 eV, or 9% of r²SCAN+rVV10's value."}, {"quantity": "energy of the highest saddle, from the reactants apart", "eV": {"r²SCAN+rVV10": 0.25, "HSE06-D3(BJ)": 0.06, "optB88-vdW": 0.16, "rev-vdW-DF2": 0.25, "ωB97M-V on a cluster": 0.31}, "agreement": "The slab's 4 methods with dispersion agree on the sign, and span 0.19 eV, or 76% of r²SCAN+rVV10's value."}, {"quantity": "reaction energy with all the products on the surface, from the reactants apart", "eV": {"r²SCAN+rVV10": -0.62, "HSE06-D3(BJ)": -0.81, "optB88-vdW": -0.65, "rev-vdW-DF2": -0.53, "ωB97M-V on a cluster": -0.77}, "agreement": "The slab's 4 methods with dispersion agree on the sign, and span 0.28 eV, or 45% of r²SCAN+rVV10's value."}], "notes": ["CCSD(T) on a cluster gave no energy for the arriving gas and the saddle. Its T₁ diagnostic of 0.025 is too large for one reference to be trusted."], "states": [{"state": "the saddle", "is": "a saddle", "energy_eV": 0.25, "lengths_Å": {"H79–Mo81": 1.85, "O82–Si55": 1.96, "Si55–H79": 1.66}, "angles_deg": {"Si55–H79–Mo81": 108, "H79–Si55–O82": 77}, "imaginary_wavenumber_per_cm": 81, "bonded_neighbours_Å": {"Si55": "H79 1.66, O82 1.96, Si42 2.34, Si47 2.35, Si54 2.52", "H79": "Si55 1.66, Mo81 1.85", "Mo81": "O83 1.67, O82 1.79, H79 1.85, Cl85 2.27, Cl84 2.32", "O82": "Mo81 1.79, Si55 1.96"}, "loewdin_charges_e": {"Si55": 0.42, "H79": -0.1, "Mo81": 1.49, "O82": -0.59, "mean of all atoms": 0.04}, "gap_eV": {"r²SCAN+rVV10": 0.65, "HSE06-D3(BJ)": 1.13}, "dipole_e_Å": -0.27}, {"state": "the path's end", "is": "a minimum", "energy_eV": -0.62, "lengths_Å": {"H79–Mo81": 1.69, "O82–Si55": 1.67, "Si55–H79": 3.09}, "bonded_neighbours_Å": {"Si55": "O82 1.67, Si47 2.36, Si42 2.36, Si54 2.42", "H79": "Mo81 1.69", "Mo81": "O83 1.66, O82 1.87, H79 1.69, Cl84 2.29, Cl85 2.31", "O82": "Si55 1.67, Mo81 1.87"}, "loewdin_charges_e": {"Si55": 0.58, "H79": -0.14, "Mo81": 1.45, "O82": -0.65, "mean of all atoms": 0.04}, "gap_eV": {"r²SCAN+rVV10": 0.69, "HSE06-D3(BJ)": 1.18}, "dipole_e_Å": -0.39}]}, {"sort": "exchange of its Cl with the face's Si–H", "equation": "Si–H* + MoO₂Cl₂ → Si–MoO₂Cl* + HCl, with one of its O inserted into a bond of the face", "reacting_bonds": {"where_the_path's_search_began": "at a SiH bonded to three Si, with that group's own hydrogen", "bonds_to_form": ["H74–Cl85", "Mo81–Si50"], "bonds_to_break": ["Si50–H74"], "bonds_free_to_break_or_stay": ["Mo81–Cl85"]}, "outcome": "Three saddles were found on the path.", "doubts": ["Some of these results are doubtful; see the notes after them."], "clusters": "A value “on a cluster” is the slab's in HSE06-D3(BJ), plus the named method's less HSE06-D3(BJ)'s on H18Cl2MoO2Si10, which is cut from each structure around the reacting atoms, with H on its 14 cut bonds. A gas is its own cluster. Those runs are the DFT code's, all-electron and scalar-relativistic, with the functionals in x2c-TZVPPall with added diffuse functions, and with no counterpoise correction. Whatever the cluster leaves out, such as most of a molecule's binding by dispersion, stays the hybrid's. As a test of the cut, the change from r²SCAN+rVV10 to HSE06-D3(BJ) in the barrier differs by 0.02 eV between cluster and slab, or 2% of that value.", "values": [{"quantity": "barrier, from the bound molecule to the highest saddle", "eV": {"r²SCAN+rVV10": 1.09, "HSE06-D3(BJ)": 1.07, "optB88-vdW": 1.1, "rev-vdW-DF2": 1.1}, "agreement": "The slab's 4 methods with dispersion span 0.03 eV, or 3% of r²SCAN+rVV10's value."}, {"quantity": "energy of the highest saddle, from the reactants apart", "eV": {"r²SCAN+rVV10": 0.65, "HSE06-D3(BJ)": 0.43, "optB88-vdW": 0.57, "rev-vdW-DF2": 0.71}, "agreement": "The slab's 4 methods with dispersion agree on the sign, and span 0.28 eV, or 43% of r²SCAN+rVV10's value."}, {"quantity": "largest rise to a saddle on the path itself, between the two states that give it in r²SCAN+rVV10", "definition": "The energy of saddle 3 less that of intermediate 2. It's the path's largest rise from a minimum to a later saddle. It isn't that of the equation as written, since other bonds have changed too (in intermediate 2, Si41–O82, Si49–O82 and H74–Mo81 formed, and Mo81–O82 parted).", "eV": {"r²SCAN+rVV10": 1.21, "HSE06-D3(BJ)": 1.03, "optB88-vdW": 1.21, "rev-vdW-DF2": 1.19, "ωB97M-V on a cluster": 0.85}, "agreement": "The slab's 4 methods with dispersion span 0.18 eV, or 15% of r²SCAN+rVV10's value."}, {"quantity": "reaction energy with all the products on the surface, from the reactants apart", "eV": {"r²SCAN+rVV10": 0.21, "HSE06-D3(BJ)": -0.41, "optB88-vdW": 0.31, "rev-vdW-DF2": 0.45, "ωB97M-V on a cluster": -0.83}, "agreement": "The slab's 4 methods with dispersion disagree on the sign, and span 0.86 eV, or 410% of r²SCAN+rVV10's value. ωB97M-V on a cluster has the opposite sign to r²SCAN+rVV10."}, {"quantity": "reaction energy with the by-product in the gas, from the reactants apart", "eV": {"r²SCAN+rVV10": 0.76, "HSE06-D3(BJ)": 0.13, "optB88-vdW": 0.81, "rev-vdW-DF2": 0.9, "ωB97M-V on a cluster": -0.28}, "agreement": "The slab's 4 methods with dispersion agree on the sign, and span 0.77 eV, or 101% of r²SCAN+rVV10's value. ωB97M-V on a cluster has the opposite sign to r²SCAN+rVV10."}, {"quantity": "desorption energy of the by-product, which includes the surface's relaxation afterwards, with no barrier searched for", "eV": {"r²SCAN+rVV10": 0.55, "HSE06-D3(BJ)": 0.54, "optB88-vdW": 0.49, "rev-vdW-DF2": 0.45, "ωB97M-V on a cluster": 0.55}, "agreement": "The slab's 4 methods with dispersion agree on the sign, and span 0.10 eV, or 18% of r²SCAN+rVV10's value."}], "notes": ["HSE06-D3(BJ)'s values, and those on a cluster that build on them, are less sure, since the program warned of saddle 1 and saddle 2 (dispersion reference change).", "ωB97M-V on a cluster gave no energy for saddle 1 and saddle 2. A closed shell or a doublet on the cluster can't stand for the slab's spin."], "states": [{"state": "saddle 1", "is": "a saddle", "energy_eV": 0.65, "lengths_Å": {"H74–Cl85": 3.21, "Mo81–Si50": 3.9, "Si50–H74": 1.5, "Mo81–Cl85": 2.27}, "angles_deg": {"Si50–H74–Cl85": 136, "Mo81–Cl85–H74": 58, "H74–Si50–Mo81": 34, "Cl85–Mo81–Si50": 87}, "imaginary_wavenumber_per_cm": 70, "bonded_neighbours_Å": {"Si50": "H74 1.50, Si41 2.37, Si42 2.37, Si53 2.41", "H74": "Si50 1.50", "Mo81": "O83 1.67, O82 1.84, Cl84 2.26, Cl85 2.27", "Cl85": "Mo81 2.27"}, "loewdin_charges_e": {"Si50": 0.17, "H74": -0.08, "Mo81": 1.46, "Cl85": -0.31, "mean of all atoms": 0.04}, "moments_muB": {"cell": 0.0, "Mo81": 0.69, "Si41": -0.25}, "gap_eV": {"r²SCAN+rVV10": 0.23, "HSE06-D3(BJ)": 0.57}, "dipole_e_Å": -0.44, "other_bonds_since_the_reactants": "Si49–O82 formed"}, {"state": "the path's end", "is": "a minimum", "energy_eV": 0.21, "lengths_Å": {"H74–Cl85": 1.3, "Mo81–Si50": 2.48, "Si50–H74": 3.52, "Mo81–Cl85": 2.46}, "bonded_neighbours_Å": {"Si50": "Si42 2.32, Si41 2.33, Si53 2.40, Mo81 2.48", "H74": "Cl85 1.30", "Mo81": "O83 1.66, O82 2.22, Cl84 2.34, Cl85 2.46, Si50 2.48", "Cl85": "H74 1.30, Mo81 2.46"}, "loewdin_charges_e": {"Si50": -0.19, "H74": 0.28, "Mo81": 0.97, "Cl85": 0.03, "mean of all atoms": 0.04}, "gap_eV": {"r²SCAN+rVV10": 1.22, "HSE06-D3(BJ)": 1.97}, "dipole_e_Å": 0.03, "other_bonds_since_the_reactants": "Si41–O82 and Si49–O82 formed, and Si41–Si49 parted"}, {"state": "the surface after the step", "is": "a minimum", "lengths_Å": {"Mo81–Si50": 2.46}, "bonded_neighbours_Å": {"Si50": "Si42 2.33, Si41 2.34, Si53 2.41, Mo81 2.46", "Mo81": "O83 1.66, O82 2.14, Cl84 2.28, Si50 2.46"}, "loewdin_charges_e": {"Si50": -0.09, "Mo81": 1.01, "mean of all atoms": 0.04}, "gap_eV": {"r²SCAN+rVV10": 1.04, "HSE06-D3(BJ)": 1.73}, "band_edges_from_the_vacuum_eV": {"r²SCAN+rVV10": {"highest_filled": -5.09, "lowest_empty": -4.06}, "HSE06-D3(BJ)": {"highest_filled": -5.64, "lowest_empty": -3.91}}, "dipole_e_Å": -0.35, "other_bonds_since_the_reactants": "Si41–O82 and Si49–O82 formed, and Si41–Si49 parted"}], "notes_on_the_results": {"doubts": ["By intermediate 1, Si41–Si49 parted too. The energies include that.", "By intermediate 2, Si41–O82, Si49–O82 and H74–Mo81 formed, and Mo81–O82 parted too. The energies include that.", "The total spin changes between intermediate 1 and saddle 2. The crossing between the spin states wasn't calculated, and may lie higher or slow the step.", "The total spin changes between saddle 2 and intermediate 2. The crossing between the spin states wasn't calculated, and may lie higher or slow the step.", "At saddle 1 none of the step's own bonds is clearly forming or breaking: each is either well beyond a bond's length or little changed by the unstable mode, in which H73 moves most. So it's either a very loose saddle or that of another motion on the way, such as a group's turning. Values that rest on it are this path's, and a better path may lie lower.", "The single point of saddle 1 has a force of 0.16 eV/Å, where the run that made its structure had 0.02.", "The single point of saddle 2 has a force of 0.25 eV/Å, where the run that made its structure had 0.02.", "The single point of the surface after the step has a force of 0.27 eV/Å, where the run that made its structure had 0.02."]}}, {"sort": "a reaction in which the face's Si–Si bond parts", "equation": "MoO₂Cl₂ → MoOCl₂* + O*", "reacting_bonds": {"where_the_path's_search_began": "as in a pose that reacted while it was relaxed", "bonds_to_form": ["O82–Si49", "O82–Si52"], "bonds_to_break": ["Si49–Si52"], "pairs_that_the_search_drew_together": ["Mo81–Si49"], "bonds_free_to_break_or_stay": ["Mo81–O82", "Si49–H73"]}, "outcome": "Two saddles were found on the path. The product has a lower form, which a learned potential found and DFT relaxed, and the way to it wasn't calculated. The reaction energy is that form's.", "doubts": ["Some of these results are doubtful; see the notes after them."], "clusters": "A value “on a cluster” is the slab's in HSE06-D3(BJ), plus the named method's less HSE06-D3(BJ)'s on H14Cl2MoO2Si9, which is cut from each structure around the reacting atoms, with H on its 12 cut bonds. A gas is its own cluster. Those runs are the DFT code's, all-electron and scalar-relativistic, with the functionals in x2c-TZVPPall with added diffuse functions, and with no counterpoise correction. Whatever the cluster leaves out, such as most of a molecule's binding by dispersion, stays the hybrid's.", "values": [{"quantity": "barrier, from the bound molecule to the highest saddle", "eV": {"r²SCAN+rVV10": 1.13, "HSE06-D3(BJ)": 1.18, "optB88-vdW": 1.13, "rev-vdW-DF2": 1.09}, "agreement": "The slab's 4 methods with dispersion span 0.09 eV, or 8% of r²SCAN+rVV10's value."}, {"quantity": "energy of the highest saddle, from the reactants apart", "eV": {"r²SCAN+rVV10": 0.69, "HSE06-D3(BJ)": 0.54, "optB88-vdW": 0.6, "rev-vdW-DF2": 0.71}, "agreement": "The slab's 4 methods with dispersion agree on the sign, and span 0.17 eV, or 25% of r²SCAN+rVV10's value."}, {"quantity": "reaction energy with all the products on the surface, from the reactants apart", "eV": {"r²SCAN+rVV10": -1.03, "HSE06-D3(BJ)": -1.55, "optB88-vdW": -0.83, "rev-vdW-DF2": -0.58}, "agreement": "The slab's 4 methods with dispersion agree on the sign, and span 0.97 eV, or 94% of r²SCAN+rVV10's value."}], "notes": ["Where two minima follow each other on the path, the saddle between them wasn't located. They can differ in conformation or in bonding.", "ωB97M-V on a cluster gave no energy for saddle 1, saddle 2 and the path's end. A closed shell or a doublet on the cluster can't stand for the slab's spin."], "states": [{"state": "saddle 1", "is": "a saddle", "energy_eV": 0.69, "lengths_Å": {"O82–Si49": 1.77, "O82–Si52": 2.64, "Si49–Si52": 2.63, "Mo81–Si49": 3.44, "Mo81–O82": 1.84, "Si49–H73": 1.5}, "angles_deg": {"Si52–Si49–O82": 71, "Mo81–O82–Si49": 144, "H73–Si49–O82": 93, "Si49–Si52–O82": 39, "Mo81–O82–Si52": 89}, "imaginary_wavenumber_per_cm": 150, "bonded_neighbours_Å": {"Si49": "H73 1.50, O82 1.77, Si41 2.35, Si48 2.45, Si52 2.63", "Si52": "H76 1.55, Si43 2.33, Si44 2.35, Si49 2.63", "H73": "Si49 1.50", "Mo81": "O83 1.66, O82 1.84, H76 2.07, Cl84 2.27, Cl85 2.29", "O82": "Si49 1.77, Mo81 1.84"}, "loewdin_charges_e": {"Si49": 0.52, "Si52": 0.21, "H73": -0.09, "Mo81": 1.46, "O82": -0.65, "mean of all atoms": 0.04}, "moments_muB": {"cell": 0.0, "Mo81": 0.5, "Si52": -0.18}, "gap_eV": {"r²SCAN+rVV10": 0.33, "HSE06-D3(BJ)": 0.77}, "dipole_e_Å": -0.39, "other_bonds_since_the_reactants": "H76–Mo81 formed"}, {"state": "the settled product", "bonded_neighbours_Å": {"Si49": "H73 1.48, O82 1.71, Si48 2.36, Si41 2.36", "Si52": "H76 1.50, O82 1.71, Si43 2.34, Si44 2.34", "H73": "Si49 1.48", "Mo81": "O83 1.66, O82 2.31, Cl84 2.30, Cl85 2.30", "O82": "Si52 1.71, Si49 1.71, Mo81 2.31"}, "loewdin_charges_e": {"Si49": 0.67, "Si52": 0.64, "H73": -0.06, "Mo81": 1.24, "O82": -0.78, "mean of all atoms": 0.04}, "moments_muB": {"cell": 2.0, "Mo81": 1.68, "Cl85": 0.11, "Cl84": 0.11}, "gap_eV": {"r²SCAN+rVV10": 1.49, "HSE06-D3(BJ)": 2.12}, "dipole_e_Å": -0.56}], "notes_on_the_results": {"doubts": ["A lower electronic state turned up at the path's end, and was relaxed there. The path itself was followed in a higher one.", "The total spin changes between saddle 1 and intermediate 2. The crossing between the spin states wasn't calculated, and may lie higher or slow the step.", "The single point of saddle 2 has a force of 0.17 eV/Å, where the run that made its structure had 0.01."]}}, {"sort": "scission of its Mo–Cl bond", "equation": "MoO₂Cl₂ → MoO₂Cl* + Cl*, opening one of the face's Si–Si bonds", "reacting_bonds": {"where_the_path's_search_began": "with the molecule's Mo brought to a SiH bonded to three Si, and its Cl to a SiH bonded to three Si, across the bond between those", "bonds_to_form": ["Mo81–Si49", "Cl84–Si52"], "bonds_to_break": ["Mo81–Cl84", "Si49–Si52"]}, "outcome": "Three saddles were found on the path.", "doubts": ["Some of these results are doubtful; see the notes after them."], "values": [{"quantity": "barrier, from the bound molecule to the highest saddle", "eV": {"r²SCAN+rVV10": 1.19, "HSE06-D3(BJ)": 1.16, "optB88-vdW": 1.18, "rev-vdW-DF2": 1.18}, "agreement": "The slab's 4 methods with dispersion span 0.03 eV, or 3% of r²SCAN+rVV10's value."}, {"quantity": "energy of the highest saddle, from the reactants apart", "eV": {"r²SCAN+rVV10": 0.76, "HSE06-D3(BJ)": 0.52, "optB88-vdW": 0.65, "rev-vdW-DF2": 0.8}, "agreement": "The slab's 4 methods with dispersion agree on the sign, and span 0.28 eV, or 37% of r²SCAN+rVV10's value."}, {"quantity": "largest rise to a saddle on the path itself, between the two states that give it in r²SCAN+rVV10", "definition": "The energy of saddle 3 less that of intermediate 2. It's the path's largest rise from a minimum to a later saddle. It isn't that of the equation as written, since other bonds have changed too (in intermediate 2, Si49–O83 and Si52–O83 formed, and Mo81–O83 parted).", "eV": {"r²SCAN+rVV10": 1.79, "HSE06-D3(BJ)": 1.94, "optB88-vdW": 1.48, "rev-vdW-DF2": 1.38}, "agreement": "The slab's 4 methods with dispersion span 0.56 eV, or 31% of r²SCAN+rVV10's value."}, {"quantity": "reaction energy with all the products on the surface, from the reactants apart", "eV": {"r²SCAN+rVV10": 0.0, "HSE06-D3(BJ)": -0.3, "optB88-vdW": -0.14, "rev-vdW-DF2": 0.02}, "agreement": "The slab's 4 methods with dispersion lie on both sides of zero, and span 0.32 eV."}], "notes": ["Where two minima follow each other on the path, the saddle between them wasn't located. They can differ in conformation or in bonding."], "states": [{"state": "saddle 3", "is": "a saddle", "energy_eV": 0.76, "lengths_Å": {"Mo81–Si49": 2.62, "Cl84–Si52": 2.16, "Mo81–Cl84": 2.56, "Si49–Si52": 4.48}, "angles_deg": {"Cl84–Mo81–Si49": 103, "Si52–Si49–Mo81": 66, "Mo81–Cl84–Si52": 124, "Si49–Si52–Cl84": 65}, "imaginary_wavenumber_per_cm": 150, "bonded_neighbours_Å": {"Si49": "H73 1.50, O83 1.88, Si41 2.35, Si48 2.41, Mo81 2.62", "Si52": "H76 1.49, Cl84 2.16, Si43 2.33, Si44 2.34", "Mo81": "O82 1.67, O83 1.79, Cl85 2.30, Cl84 2.56, Si49 2.62", "Cl84": "Si52 2.16, Mo81 2.56"}, "loewdin_charges_e": {"Si49": 0.35, "Si52": 0.44, "Mo81": 1.28, "Cl84": -0.16, "mean of all atoms": 0.04}, "gap_eV": {"r²SCAN+rVV10": 1.26, "HSE06-D3(BJ)": 2.02}, "dipole_e_Å": -0.34, "other_bonds_since_the_reactants": "Si49–O83 formed"}, {"state": "the path's end", "is": "a minimum", "energy_eV": 0.0, "lengths_Å": {"Mo81–Si49": 2.59, "Cl84–Si52": 2.1, "Mo81–Cl84": 3.12, "Si49–Si52": 4.41}, "bonded_neighbours_Å": {"Si49": "H73 1.50, Si48 2.36, Si41 2.36, Mo81 2.59", "Si52": "H76 1.49, Cl84 2.10, Si43 2.34, Si44 2.35", "Mo81": "O83 1.68, O82 1.68, Cl85 2.27, Si49 2.59", "Cl84": "Si52 2.10"}, "loewdin_charges_e": {"Si49": -0.06, "Si52": 0.47, "Mo81": 1.41, "Cl84": -0.24, "mean of all atoms": 0.04}, "gap_eV": {"r²SCAN+rVV10": 1.33, "HSE06-D3(BJ)": 1.9}, "dipole_e_Å": -0.37}], "notes_on_the_results": {"doubts": ["By intermediate 2, Si49–O83 and Si52–O83 formed, and Mo81–O83 parted too. The energies include that.", "Another proposed path, which might be lower, came to nothing in DFT. It reacted in another way first.", "The total spin changes between intermediate 1 and intermediate 2. The crossing between the spin states wasn't calculated, and may lie higher or slow the step.", "The total spin changes between intermediate 2 and saddle 2. The crossing between the spin states wasn't calculated, and may lie higher or slow the step."]}}], "rates": {"about": "Rates are by transition-state theory, from each named method's energies on r²SCAN+rVV10's structures, with a value for each temperature. The spread is the range of the methods' logarithms. rev-vdW-DF2 and optB88-vdW are close kin, so their agreement shows little. Gases are ideal, with their translation, rigid rotation, symmetry number and spin. Calculated vibrations are r²SCAN+rVV10's harmonic ones, of the whole molecule and of the surface's light atoms that it engages. A small imaginary one counts as real, and any under 50 cm⁻¹ is raised to that. Estimated vibrations come from a rule of ours, which turns a gas's rigid motions into soft vibrations and is fitted to calculated ones, so their prefactors are only typical ones. On 919 calculated states, most of them outside that fit, it misses the free energy's thermal part by 12% on average (about 13-fold in a rate at 280 °C), and by far more with bulky ligands, so it's shifted to match a like calculated state where there is one. Every site is taken to cover 0.2 nm², to match the calculated one, to ignore its neighbours and to trap each molecule that strikes it while it's empty. Desorption follows from that by detailed balance. “At once” marks a constant over kT/h, about 10¹³ s⁻¹, where this theory fails and no spread is given. A reaction's rate is how fast an unreacted site is converted for good, if that were its only reaction. A product can fall back until its by-product leaves, or until a further step uses it up, which is assumed to take a second. Only the time that a site spends unreacted is counted, unless a reaction's note says otherwise, so a rate can exceed that step's. The rate includes the wait for a molecule, so it can't exceed the collisions, and methods that all reach that limit may still differ on the barrier. Tunnelling, other conformers and a weakly bound molecule's free gliding are left out, so the spread isn't the whole error. These are single steps on an ideal face, and not rates of growth.", "celsius": [150, 250, 350, 450], "gas_pressure_Pa": 10, "log10_collisions_with_a_site_per_second": [4.3, 4.2, 4.2, 4.1], "the_whole_molecule": {"vibrations": "calculated", "entropy_of_adsorption_J_per_mol_K_at_250_C_and_1_bar": -163, "desorption": {"log10_rate_constant_per_second": {"r²SCAN+rVV10": [12.6, "at once", "at once", "at once"], "rev-vdW-DF2": ["at once", "at once", "at once", "at once"], "optB88-vdW": [11.5, 12.5, "at once", "at once"], "HSE06-D3(BJ)": [10.2, 11.4, 12.2, 12.8]}}, "log10_share_of_sites_taken_if_it_did_not_react": {"r²SCAN+rVV10": [-8.3, -9.2, -9.7, -10.0], "rev-vdW-DF2": [-9.0, -9.7, -10.1, -10.4], "optB88-vdW": [-7.3, -8.3, -9.0, -9.4], "HSE06-D3(BJ)": [-5.9, -7.2, -8.1, -8.7], "spread": [3.1, 2.5, 2.0, 1.7]}}, "reactions": [{"equation": "Si–H* + MoO₂Cl₂ → Si–Cl* + MoHO₂Cl", "vibrations": "calculated", "over_its_transition_state_from_the_bound_molecule": {"log10_prefactor_per_second_at_250_C": 12.1, "arrhenius_activation_energy_eV_at_250_C": {"r²SCAN+rVV10": 0.99, "rev-vdW-DF2": 0.91, "optB88-vdW": 0.97, "HSE06-D3(BJ)": 0.93}, "log10_rate_constant_per_second": {"r²SCAN+rVV10": [0.4, 2.6, 4.1, 5.2], "rev-vdW-DF2": [1.2, 3.3, 4.7, 5.8], "optB88-vdW": [0.6, 2.8, 4.3, 5.4], "HSE06-D3(BJ)": [1.1, 3.2, 4.6, 5.6], "spread": [0.8, 0.7, 0.6, 0.6]}}, "log10_reverse_rate_constant_per_second": {"r²SCAN+rVV10": [6.3, 7.4, 8.1, 8.7], "rev-vdW-DF2": [6.8, 7.8, 8.5, 9.0], "optB88-vdW": [6.3, 7.4, 8.1, 8.7], "HSE06-D3(BJ)": [6.1, 7.2, 8.0, 8.5], "spread": [0.7, 0.6, 0.5, 0.5]}, "desorption_of_its_by_product": {"log10_rate_constant_per_second": {"r²SCAN+rVV10": [12.6, "at once", "at once", "at once"], "rev-vdW-DF2": ["at once", "at once", "at once", "at once"], "optB88-vdW": [12.1, "at once", "at once", "at once"], "HSE06-D3(BJ)": [11.1, 12.2, 13.0, "at once"]}}, "log10_chance_that_a_colliding_molecule_reacts_before_it_leaves": {"r²SCAN+rVV10": [-12.2, -10.8, -9.7, -9.0], "rev-vdW-DF2": [-12.0, -10.6, -9.6, -8.8], "optB88-vdW": [-10.9, -9.7, -8.9, -8.2], "HSE06-D3(BJ)": [-9.1, -8.3, -7.6, -7.1], "spread": [3.1, 2.5, 2.1, 1.9]}, "log10_rate_per_site_per_second_if_it_were_the_only_reaction": {"r²SCAN+rVV10": [-8.0, -6.5, -5.6, -4.8], "rev-vdW-DF2": [-7.7, -6.4, -5.4, -4.7], "optB88-vdW": [-6.7, -5.5, -4.7, -4.1], "HSE06-D3(BJ)": [-4.9, -4.0, -3.5, -3.0], "spread": [3.1, 2.5, 2.1, 1.8]}}, {"equation": "Si–H* + MoO₂Cl₂ → Si–(MoO₂Cl₂·H)*", "note": "By r²SCAN+rVV10 at 150 °C its product mostly falls back, so its rate rests on the assumed further step, and would be higher if that is quicker.", "vibrations": "calculated and estimated", "over_its_transition_state_from_the_bound_molecule": {"log10_prefactor_per_second_at_250_C": 12.0, "arrhenius_activation_energy_eV_at_250_C": {"r²SCAN+rVV10": 0.68, "rev-vdW-DF2": 0.63, "optB88-vdW": 0.67, "HSE06-D3(BJ)": 0.69}, "log10_rate_constant_per_second": {"r²SCAN+rVV10": [4.0, 5.5, 6.5, 7.3], "rev-vdW-DF2": [4.6, 6.0, 7.0, 7.7], "optB88-vdW": [4.0, 5.5, 6.6, 7.3], "HSE06-D3(BJ)": [3.8, 5.4, 6.5, 7.2], "spread": [0.8, 0.6, 0.5, 0.5]}}, "log10_reverse_rate_constant_per_second": {"r²SCAN+rVV10": [2.4, 4.4, 5.8, 6.9], "rev-vdW-DF2": [3.4, 5.3, 6.5, 7.5], "optB88-vdW": [3.0, 5.0, 6.3, 7.2], "HSE06-D3(BJ)": [2.3, 4.4, 5.8, 6.8], "spread": [1.1, 0.9, 0.7, 0.7]}, "log10_rate_of_first_reaching_its_product_per_site_per_second": {"r²SCAN+rVV10": [-4.4, -3.7, -3.1, -2.7], "rev-vdW-DF2": [-4.4, -3.7, -3.2, -2.8], "optB88-vdW": [-3.3, -2.8, -2.4, -2.1], "HSE06-D3(BJ)": [-2.1, -1.8, -1.6, -1.4], "spread": [2.3, 1.9, 1.6, 1.4]}, "log10_rate_per_site_per_second_if_it_were_the_only_reaction": {"r²SCAN+rVV10": [-6.8, -8.1, -9.0, -9.6], "rev-vdW-DF2": [-7.9, -9.0, -9.7, -10.2], "optB88-vdW": [-6.3, -7.7, -8.7, -9.3], "HSE06-D3(BJ)": [-4.5, -6.2, -7.4, -8.2], "spread": [3.4, 2.8, 2.3, 2.0]}}, {"equation": "Si–H* + MoO₂Cl₂ → Si–MoO₂Cl* + HCl, with one of its O inserted into a bond of the face", "vibrations": "calculated and estimated", "over_its_transition_state_from_the_bound_molecule": {"log10_prefactor_per_second_at_250_C": 12.9, "arrhenius_activation_energy_eV_at_250_C": {"r²SCAN+rVV10": 1.08, "rev-vdW-DF2": 1.09, "optB88-vdW": 1.09, "HSE06-D3(BJ)": 1.06}, "log10_rate_constant_per_second": {"r²SCAN+rVV10": [0.1, 2.5, 4.2, 5.4], "rev-vdW-DF2": [0.0, 2.5, 4.2, 5.4], "optB88-vdW": [0.0, 2.4, 4.1, 5.3], "HSE06-D3(BJ)": [0.3, 2.7, 4.3, 5.5], "spread": [0.3, 0.3, 0.2, 0.2]}}, "log10_reverse_rate_constant_per_second": {"r²SCAN+rVV10": [6.8, 8.0, 8.8, 9.4], "rev-vdW-DF2": [8.9, 9.7, 10.2, 10.7], "optB88-vdW": [9.0, 9.8, 10.3, 10.7], "HSE06-D3(BJ)": [2.1, 4.2, 5.6, 6.7], "spread": [6.9, 5.6, 4.7, 4.0]}, "desorption_of_its_by_product": {"log10_prefactor_per_second_at_250_C": 14.4, "arrhenius_activation_energy_eV_at_250_C": {"r²SCAN+rVV10": 0.47, "rev-vdW-DF2": 0.38, "optB88-vdW": 0.42, "HSE06-D3(BJ)": 0.47}, "log10_rate_constant_per_second": {"r²SCAN+rVV10": [8.8, 9.8, 10.6, 11.1], "rev-vdW-DF2": [9.9, 10.8, 11.4, 11.8], "optB88-vdW": [9.5, 10.4, 11.0, 11.5], "HSE06-D3(BJ)": [8.9, 9.9, 10.6, 11.1], "spread": [1.1, 1.0, 0.8, 0.7]}}, "log10_chance_that_a_colliding_molecule_reacts_before_it_leaves": {"r²SCAN+rVV10": [-12.5, -10.8, -9.7, -8.8], "rev-vdW-DF2": [-13.3, -11.4, -10.2, -9.2], "optB88-vdW": [-11.7, -10.2, -9.1, -8.3], "HSE06-D3(BJ)": [-9.9, -8.7, -7.9, -7.3], "spread": [3.4, 2.7, 2.3, 1.9]}, "log10_rate_per_site_per_second_if_it_were_the_only_reaction": {"r²SCAN+rVV10": [-8.3, -6.6, -5.5, -4.6], "rev-vdW-DF2": [-9.0, -7.2, -6.0, -5.1], "optB88-vdW": [-7.4, -5.9, -4.9, -4.2], "HSE06-D3(BJ)": [-5.7, -4.5, -3.7, -3.1], "spread": [3.3, 2.7, 2.3, 2.0]}}, {"equation": "MoO₂Cl₂ → MoOCl₂* + O*", "note": "By r²SCAN+rVV10 at 450 °C its product mostly falls back, so its rate rests on the assumed further step, and would be higher if that is quicker.", "vibrations": "calculated and estimated", "over_its_transition_state_from_the_bound_molecule": {"log10_prefactor_per_second_at_250_C": 12.4, "log10_rate_constant_per_second": {"r²SCAN+rVV10": [-0.8, 1.7, 3.5, 4.7], "rev-vdW-DF2": [-0.4, 2.1, 3.7, 4.9], "optB88-vdW": [-0.8, 1.7, 3.4, 4.7], "HSE06-D3(BJ)": [-1.4, 1.3, 3.1, 4.4], "spread": [1.0, 0.8, 0.6, 0.5]}}, "log10_rate_per_site_per_second_if_it_were_the_only_reaction": {"r²SCAN+rVV10": [-9.1, -7.4, -6.2, -5.9], "rev-vdW-DF2": [-9.3, -7.8, -8.2, -8.8], "optB88-vdW": [-8.1, -6.6, -6.3, -7.1], "HSE06-D3(BJ)": [-7.3, -6.0, -5.0, -4.3], "spread": [2.0, 1.8, 3.2, 4.5]}}, {"equation": "MoO₂Cl₂ → MoO₂Cl* + Cl*, opening one of the face's Si–Si bonds", "note": "By r²SCAN+rVV10 at 150 °C its product mostly falls back, so its rate rests on the assumed further step, and would be higher if that is quicker.", "vibrations": "calculated and estimated", "over_its_transition_state_from_the_bound_molecule": {"log10_prefactor_per_second_at_250_C": 12.0, "log10_rate_constant_per_second": {"r²SCAN+rVV10": [-2.7, 0.1, 2.0, 3.4], "rev-vdW-DF2": [-2.6, 0.2, 2.1, 3.5], "optB88-vdW": [-2.5, 0.3, 2.2, 3.5], "HSE06-D3(BJ)": [-2.3, 0.4, 2.3, 3.6], "spread": [0.4, 0.3, 0.3, 0.2]}}, "log10_rate_per_site_per_second_if_it_were_the_only_reaction": {"r²SCAN+rVV10": [-14.7, -14.5, -14.3, -14.2], "rev-vdW-DF2": [-14.9, -14.7, -14.5, -14.4], "optB88-vdW": [-12.9, -13.1, -13.2, -13.2], "HSE06-D3(BJ)": [-15.9, -13.1, -12.0, -12.1], "spread": [3.0, 1.6, 2.5, 2.3]}}]}, "notes_on_the_results": {"doubts": ["The search for poses also met a reacted state (MoO₂Cl₂ → MoOCl₂(H)* + O*, with what it took from the face in brackets) at about -1.4 eV in r²SCAN+rVV10, below the bound molecule and every product on the surface that is given. No path to it is given, so the molecule may be held more firmly than these values and rates suggest."]}, "run_times": ["placing of the adsorbate's starts, by geometry alone: 3 s on 4 vCPUs (AMD EPYC).", "relaxations with a learned potential, and not DFT, 2 runs (85 atoms): 2 to 18 s each on one shared H100.", "anneals by molecular dynamics, and relaxations with a learned potential, and not DFT, 6 runs (80 to 85 atoms): 36 to 63 s each on one shared H100.", "search for poses with the learned potential PET-MAD-S 1.6.0 and D3 (85 atoms): 1,097 s on 16 vCPUs (AMD EPYC).", "r²SCAN+rVV10 relaxation, with the learned potential PET-MAD choosing the steps, 18 runs (80 to 85 atoms): 31 to 421 s each on 16 vCPUs (AMD EPYC).", "r²SCAN+rVV10 single point, with a search for lower electronic states, 54 runs (80 to 85 atoms): 49 to 748 s each on 16 vCPUs (AMD EPYC, Intel Xeon).", "r²SCAN+rVV10 relaxation of a molecule in the DFT code, with the learned potential PET-MAD choosing the steps, 3 runs (2 to 5 atoms): 11 to 43 s each on 8 vCPUs (AMD EPYC).", "r²SCAN+rVV10 single point of a molecule in the DFT code, with a search for lower electronic states, 3 runs (2 to 5 atoms): 16 to 49 s each on 8 vCPUs (AMD EPYC).", "search for the step's paths with the learned potential PET-MAD and D3(BJ), 4 runs (85 atoms): 1,132 to 2,566 s each on 16 vCPUs (AMD EPYC).", "first guesses at the step's saddles with the learned potential PET-MAD and D3(BJ), 4 runs (85 atoms): 192 to 345 s each on 16 vCPUs (AMD EPYC).", "searches for saddles and their ends with a learned potential, and not DFT, 12 runs (85 atoms): 21 to 190 s each on one shared H100.", "turning groups about their bonds, with no energies, 4 runs: 2 s each on 4 vCPUs (Intel Xeon).", "checks of the proposed structures with the learned potential PET-MAD and D3(BJ), 4 runs (85 atoms): 52 to 101 s each on 8 vCPUs (AMD EPYC).", "r²SCAN+rVV10 search for saddles and their ends in the DFT code, with the learned potential PET-MAD choosing the steps, 11 runs (85 atoms): 376 to 17,373 s each on 16 vCPUs (AMD EPYC, Intel Xeon).", "rev-vdW-DF2 single point of a molecule in the DFT code, with a search for lower electronic states, 3 runs (2 to 5 atoms): 14 to 25 s each on 8 vCPUs (AMD EPYC).", "optB88-vdW single point of a molecule in the DFT code, with a search for lower electronic states, 3 runs (2 to 5 atoms): 15 to 35 s each on 8 vCPUs (AMD EPYC).", "HSE06-D3(BJ) single point of a molecule in the DFT code, with a search for lower electronic states, 3 runs (2 to 5 atoms): 14 to 35 s each on 8 vCPUs (AMD EPYC).", "rev-vdW-DF2 single point, with a search for lower electronic states, 3 runs (80 to 85 atoms): 41 to 177 s each on 16 vCPUs (AMD EPYC).", "optB88-vdW single point, with a search for lower electronic states, 3 runs (80 to 85 atoms): 34 to 382 s each on 16 vCPUs (AMD EPYC, Intel Xeon).", "HSE06-D3(BJ) single point, with a search for lower electronic states, 3 runs (80 to 85 atoms): 20 to 27 s each on one H200.", "rev-vdW-DF2 single points on 3 structures in the DFT code, with a search for lower electronic states (85 atoms): 184 s on 16 vCPUs (AMD EPYC).", "optB88-vdW single points on 3 structures in the DFT code, with a search for lower electronic states (85 atoms): 184 s on 16 vCPUs (AMD EPYC).", "HSE06-D3(BJ) single points on 3 structures in the DFT code, with a search for lower electronic states (85 atoms): 51 s on one H200.", "rev-vdW-DF2 single points on 6 structures in the DFT code, with a search for lower electronic states (85 atoms): 1,076 s on 16 vCPUs (AMD EPYC).", "optB88-vdW single points on 6 structures in the DFT code, with a search for lower electronic states (85 atoms): 898 s on 16 vCPUs (AMD EPYC).", "HSE06-D3(BJ) single points on 6 structures in the DFT code, with a search for lower electronic states (85 atoms): 108 s on one H200.", "r²SCAN+rVV10 search for saddles and their ends in the DFT code, with the learned potential PET-MAD choosing the steps (85 atoms): 2,980 s on 32 vCPUs (Intel Xeon).", "rev-vdW-DF2 single points on 7 structures in the DFT code, with a search for lower electronic states (85 atoms): 1,256 s on 16 vCPUs (Intel Xeon).", "optB88-vdW single points on 7 structures in the DFT code, with a search for lower electronic states (85 atoms): 707 s on 16 vCPUs (AMD EPYC).", "HSE06-D3(BJ) single points on 7 structures in the DFT code, with a search for lower electronic states (85 atoms): 12,373 s on 16 vCPUs (Intel Xeon).", "rev-vdW-DF2 single points on 4 structures in the DFT code, with a search for lower electronic states, 2 runs (85 atoms): 304 to 651 s each on 16 vCPUs (AMD EPYC).", "optB88-vdW single points on 4 structures in the DFT code, with a search for lower electronic states, 2 runs (85 atoms): 285 to 713 s each on 16 vCPUs (AMD EPYC).", "HSE06-D3(BJ) single points on 4 structures in the DFT code, with a search for lower electronic states, 2 runs (85 atoms): 64 to 75 s each on one H200.", "ωB97M-V single point, with a search for lower electronic states (85 atoms): 91 s on one H200.", "r²SCAN+rVV10 force constants by finite differences in the DFT code, 10 runs (80 to 85 atoms): 118 to 3,793 s each on 16 vCPUs (AMD EPYC, Intel Xeon).", "r²SCAN+rVV10 force constants by finite differences in the DFT code, 2 runs (5 atoms): 130 to 143 s each on 8 vCPUs (AMD EPYC).", "single points of a molecule or a capped cluster in HSE06-D3(BJ), ωB97M-V, r²SCAN+rVV10, in a triple-zeta basis, in the DFT code, 19 runs (2 to 33 atoms): 5 to 151 s each on 8 vCPUs (AMD EPYC).", "CCSD(T) of a molecule or a capped cluster in a triple-zeta basis, with MP2 in a quadruple-zeta one, in the DFT code, 3 runs (5 to 14 atoms): 26 to 65 s each on 8 vCPUs (AMD EPYC).", "CCSD(T) of a molecule or a capped cluster in a triple-zeta basis, with MP2 in a quadruple-zeta one, in the DFT code (5 atoms): 24 s on 16 vCPUs (AMD EPYC).", "CCSD(T) of a molecule or a capped cluster in a triple-zeta basis, with MP2 in a quadruple-zeta one, in the DFT code, 6 runs (19 atoms): 80 to 252 s each on 32 vCPUs (AMD EPYC, Intel Xeon)."]}